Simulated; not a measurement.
{"formula": "Y3Mg3CuAuZn", "space_group": "P-6", "property": "electric field gradients and quadrupole couplings", "method": {"name": "r²SCAN", "program": "dft", "known_error": "These runs use's own PAW data, which differ from the ground state's."}, "notes": ["The gradients are for atoms at rest. Vzz is the tensor's principal value of largest size. A coupling is the size of eQVzz/h, for the isotope's tabulated quadrupole moment Q (Stone, IAEA, INDC(NDS)-0833, 2021).", "Spin–orbit coupling is left out, which can move the gradients at and beside Au. In our tests it moved some heavy elements' by next to nothing, and Bi's in Bi₂Se₃ by over half."], "caution": "Some of these results are doubtful; see the notes after them.", "structure": {"cell": {"a": 7.555, "c": 4.048}, "sites": [["Y", "3j", 0.0039, 0.4121, 0], ["Mg", "3k", 0.2406, 0.2388, 0.5], ["Cu", "1a", 0, 0, 0], ["Au", "1d", "1/3", "2/3", 0.5], ["Zn", "1f", "2/3", "1/3", 0.5]], "relaxed_in": "r²SCAN", "starting_structure": "a calculated one from the Open Quantum Materials Database"}, "values": {"sites": {"Y": {"Vzz_1e21_V_per_m2": 3.78, "asymmetry": 0.38}, "Mg": {"Vzz_1e21_V_per_m2": 0.17, "asymmetry": 0.88, "isotope": "25Mg", "quadrupole_coupling_size_MHz": 0.832, "highest_NQR_line_MHz": 0.224}, "Cu": {"Vzz_1e21_V_per_m2": 0.67, "asymmetry": 0.0, "isotope": "63Cu", "quadrupole_coupling_size_MHz": 3.55, "highest_NQR_line_MHz": 1.77}, "Au": {"Vzz_1e21_V_per_m2": 18.9, "asymmetry": 0.0, "Vzz_axis": "along c", "isotope": "197Au", "quadrupole_coupling_size_MHz": 250, "highest_NQR_line_MHz": 125}, "Zn": {"Vzz_1e21_V_per_m2": 1.13, "asymmetry": 0.0, "isotope": "67Zn", "quadrupole_coupling_size_MHz": 3.33, "highest_NQR_line_MHz": 0.998}}}, "ground_state": {"method": "r²SCAN", "program": "dft", "energy_above_hull_meV_per_atom": 2, "magnetic_order": "none"}, "notes_on_the_results": {"notes": ["By Löwdin's projections in the DFT code, Au's d orbitals hold 9.61 electrons, and dxy + dx²−y² − (dxz + dyz)/2 − dz² is +0.02, with z along the axis of Vzz. These counts move charge from anions to cations, so they compare only between sites with like neighbours, and to about 0.03 electron. A positive imbalance makes Vzz more positive, but uneven p orbitals, which aren't counted, often outweigh it.", "The gradient at Au is less sure than the known error says. Those of linear gold(I) were 11 to 38% too small, and those of square-planar gold(III) up to 1.9 mm/s off, most of all where the measured one is near zero.", "At Y, Mg, Cu and Zn, a coarser mesh of k-points may change the gradient by up to a quarter, or by 0.04 × 10²¹ V/m² where it is small.", "Where the asymmetry is near 1, Vzz's sign and axis say little."]}, "run_times": {"this_property": ["r²SCAN single point with electric field gradients (9 atoms, 2,420 k-points): 3.6 min on 4 vCPUs (Intel Xeon).", "r²SCAN single point with electric field gradients on a coarser k-mesh as a check (9 atoms, 1,200 k-points): 84 s on 4 vCPUs (Intel Xeon).", "r²SCAN single point (9 atoms, 588 k-points): 42 s on 4 vCPUs (AMD EPYC).", "Together these used 23 vCPU-minutes."]}}